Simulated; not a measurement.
{"formula": "Ba7Sn(BO3)6", "space_group": "R-3", "property": "Mössbauer parameters", "of": {"nucleus": "119Sn"}, "method": {"name": "r²SCAN", "program": "dft", "known_error": "In our tests its isomer shifts missed 27 measured ones by 0.12 mm/s on average, and its splittings were typically a quarter off, and too large for tin(II)."}, "notes": ["The parameters are for atoms at rest. Velocities are for the γ ray of 23.87 keV. The splitting has the sign of eQVzz, for the excited level's tabulated quadrupole moment Q of −132 mb (Stone, IAEA, INDC(NDS)-0833, 2021).", "The isomer shift is against CaSnO₃ or SnO₂, from the density at the nucleus by a straight line that is fitted to the measured shifts of 27 sites. How well it ranks similar crystals hasn't been tested.", "Spin–orbit coupling is left out, which can move the gradients at and beside Sn. In our tests it moved some heavy elements' by next to nothing, and Bi's in Bi₂Se₃ by over half.", "The remaining notes are on the crystal's structure and ground state.", "The gap in r²SCAN is typically 20 to 30% too narrow, by our tests."], "values": {"sites": {"Sn": {"isomer_shift_mm_per_s": 0.04, "quadrupole_splitting_mm_per_s": -0.16, "Vzz_1e21_V_per_m2": 1.91, "asymmetry": 0, "Vzz_axis": "along c"}}}, "structure": {"cell": {"a": 13.11, "c": 9.603}, "sites": [["Ba", "3a", 0, 0, 0], ["Ba", "18f", 0.0357, 0.4665, 0.3037], ["Sn", "3b", 0, 0, 0.5], ["B", "18f", 0.0571, 0.1913, 0.2518], ["O", "18f", 0.0067, 0.2537, 0.2021], ["O", "18f", 0.0315, 0.1494, 0.3907], ["O", "18f", 0.0383, 0.866, 0.1755]], "relaxed_in": "r²SCAN", "starting_structure": "a measured one from the Crystallography Open Database"}, "ground_state": {"method": "r²SCAN", "program": "dft", "energy_above_hull_meV_per_atom": 0, "magnetic_order": "none"}, "notes_on_the_results": {"notes": ["By Löwdin's projections, Sn's valence shell holds 0.78 s and 1.44 p electrons, of which the p orbital along the axis of Vzz holds 0.46 electrons, and the two across it 0.49 each on average. These counts move charge from anions to cations, so they compare only between sites with like neighbours, and to about 0.03 electron. In our tests an imbalance of under 0.2 electron followed the gradient poorly. In a few test crystals an s electron was worth about +3.6 mm/s of shift, and a p electron −0.4."]}, "run_times": {"this_property": ["r²SCAN single point with electric field gradients (32 atoms, 100 k-points): 9 s on 16 vCPUs (AMD EPYC).", "r²SCAN single point (32 atoms, 100 k-points): 15 s on 16 vCPUs (AMD EPYC).", "Together these used 6.4 vCPU-minutes."]}}